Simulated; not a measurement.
{"formula": "Mn5Ir", "space_group": "Cmmm", "property": "magnetic ground state among collinear orders", "method": {"name": "r²SCAN", "program": "dft", "known_error": "On metals of V to Ni other than oxides and halides in our tests, it told rightly whether a magnet has a net moment or is an antiferromagnet in 82 of 96, made strong magnets' net moments 14% too large on average, and gave moments to 13 of 22 that have no magnetic order. Its competing phases and elements may have used one too. Put on one zero, their energies agreed within 0.13 meV per atom in nine of ten, but about one magnetic run in fifty ended in another state."}, "notes": ["The moments are spins alone, and a site's is that within a sphere whose radius is about 0.4 of its atom's shortest bond.", "A label such as Mn1 counts that element's sites, in the structure's order.", "The values with spin–orbit coupling rest on a further run, with no atom moved and the spins started along c. All the others leave it out.", "Moments that are too large can reverse the polarisation's sign, as they do in iron.", "In our tests r²SCAN made most magnetic metals' net moments too large, a few by over half. A weak moment can be several times too large, and even a large one may not be real.", "r²SCAN's large moments on Mn made several metals' volumes over 5% too large in our tests."], "caution": "Some of these results are doubtful; see the notes after them.", "structure": {"cell": {"a": 3.823, "b": 11.395, "c": 3.871}, "sites": [["Mn", "2a", 0, 0, 0], ["Mn", "4i", 0, 0.3381, 0], ["Mn", "4j", 0, 0.1643, 0.5], ["Ir", "2c", 0.5, 0, 0.5]], "relaxed_in": "r²SCAN", "starting_structure": "a calculated one from the Alexandria database"}, "values": {"magnetic_order": "ferrimagnetic", "kind_of_order_is_decided_in_this_method": false, "net_moment_μB_per_formula_unit": 3.01, "magnetisation_T": 0.42, "site_moments_μB": {"Mn1": 3.51, "Mn2": -3.82, "Mn3": 3.59, "Ir": 0.06}, "spin_polarisation_at_fermi_level_percent": -15, "with_spin_orbit": {"sizes_of_spin_moments_μB": {"Mn": {"from": 3.5, "to": 3.81}}, "net_spin_moment_μB_per_formula_unit": 3.02}, "without_it_on_the_same_k_points": {"sizes_of_spin_moments_μB": {"Mn": {"from": 3.51, "to": 3.81}}, "net_spin_moment_μB_per_formula_unit": 3.03}, "list_of_orders": [{"order": "spins opposed in all of the Mn1–Mn3 pairs at 2.65 Å, all of the Mn2–Mn3 pairs at 2.71 Å and all at 2.75 Å", "energy_meV_per_magnetic_atom": -376}, {"order": "spins opposed in all of the Mn1–Mn3 pairs at 2.65 Å, all of the Mn2–Mn3 pairs at 2.71 Å and none at 2.75 Å", "energy_meV_per_magnetic_atom": -375}, {"order": "the ground state's order (spins opposed in none of the Mn1–Mn3 pairs at 2.65 Å, all of the Mn2–Mn3 pairs at 2.71 Å and all at 2.75 Å)", "energy_meV_per_magnetic_atom": -370}, {"order": "parallel spins", "energy_meV_per_magnetic_atom": 0}]}, "ground_state": {"method": "r²SCAN", "program": "dft", "energy_above_hull_meV_per_atom": 12}, "notes_on_the_results": {"notes": ["By their coarse meshes of k-points, the list's energies can be several meV off.", "The polarisation is averaged over about 0.1 eV, and is negative since it favours the minority spin.", "The magnetic order is undecided, since the lowest states are too close to rank with confidence. One of them has opposed spins and no net moment, and the values are for another. Spins are opposed in all of the Mn1–Mn2 pairs at 2.66 Å and in none of the Mn1–Mn3 pairs at 2.69 Å.", "This is the lowest state found from 39 collinear starts. The list's distances and energies, per Mn, are from rougher runs with fewer k-points, on one structure close to the final one. With the two compared states relaxed and with the full k-points, this state lies 296 meV per Mn below parallel spins. The order that is lowest in the list ends 4.9 meV per Mn above this one. The list leaves out further states, from −366 up.", "By our own fit to the orders' energies, the couplings compete. So a non-collinear order, which this search leaves out, may be lower."]}}